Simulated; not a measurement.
{"formula": "ScRu6P4", "space_group": "P-6m2", "property": "electric field gradients and quadrupole couplings", "method": {"name": "r²SCAN", "program": "dft", "known_error": "In our tests on 74 crystals, 83 quadrupole couplings of various elements lay typically 10% from the measured ones, and within 25% four times in five, though small ones can be far off."}, "notes": ["The gradients are for atoms at rest. Vzz is the tensor's principal value of largest size. A coupling is the size of eQVzz/h, for the isotope's tabulated quadrupole moment Q (Stone, IAEA, INDC(NDS)-0833, 2021). A site's number counts its element's sites in the structure's order."], "structure": {"cell": {"a": 6.89, "c": 3.648}, "sites": [["Sc", "1a", 0, 0, 0], ["Ru", "3j", 0.5358, 0.4642, 0], ["Ru", "3k", 0.1968, 0.8032, 0.5], ["P", "1c", "1/3", "2/3", 0], ["P", "3k", 0.8141, 0.1859, 0.5]], "relaxed_in": "r²SCAN", "starting_structure": "a calculated one from the Materials Project"}, "values": {"sites": {"Sc": {"Vzz_1e21_V_per_m2": -1.28, "asymmetry": 0.0, "Vzz_axis": "along c", "isotope": "45Sc", "quadrupole_coupling_size_MHz": 6.8, "highest_NQR_line_MHz": 1.46}, "Ru1": {"Vzz_1e21_V_per_m2": -8.33, "asymmetry": 0.46, "isotope": "101Ru", "quadrupole_coupling_size_MHz": 92.7, "highest_NQR_line_MHz": 26.8}, "Ru2": {"Vzz_1e21_V_per_m2": -5.36, "asymmetry": 0.04, "isotope": "101Ru", "quadrupole_coupling_size_MHz": 59.6, "highest_NQR_line_MHz": 17.9}, "P1": {"Vzz_1e21_V_per_m2": 0.93, "asymmetry": 0.0}, "P2": {"Vzz_1e21_V_per_m2": -3.04, "asymmetry": 0.4}}}, "ground_state": {"method": "r²SCAN", "program": "dft", "energy_above_hull_meV_per_atom": 0, "magnetic_order": "none"}, "notes_on_the_results": {"notes": ["At Ru1, Ru2, P1 and P2, a coarser mesh of k-points may change the gradient by up to a quarter, or by 0.04 × 10²¹ V/m² where it is small."]}, "run_times": {"this_property": ["r²SCAN single point with electric field gradients, 2 runs (11 atoms): 14 s (686 k-points) and 21 s (1,377 k-points) on 4 vCPUs (AMD EPYC)."]}}